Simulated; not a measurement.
{"formula": "La3Mn2N5", "space_group": "Immm", "property": "electric field gradients and quadrupole couplings", "method": {"name": "r²SCAN", "program": "dft", "known_error": "In our tests on 74 crystals, none a known magnet or with a U, 83 quadrupole couplings lay typically 10% from the measured ones, but small ones can be far off, and in four salts with nearly degenerate d orbitals Fe's Mössbauer splittings were mostly 1.6 to 3 times too large."}, "notes": ["The gradients are for atoms at rest. Vzz is the tensor's principal value of largest size. A coupling is the size of eQVzz/h, for the isotope's tabulated quadrupole moment Q (Stone, IAEA, INDC(NDS)-0833, 2021). A site's number counts its element's sites in the structure's order.", "The gradients are those of the magnetic state, whose order, uneven filling of the orbitals or slight distortion can give a site a gradient or an asymmetry that the structure's symmetry forbids. Where it makes a site's atoms differ, the largest is given. An NQR line leaves out the hyperfine field of that order, which would split it.", "The remaining notes are on the crystal's structure and ground state.", "r²SCAN can give a metal moments that are too large, or that the real one lacks, and can choose the wrong order."], "caution": "The crystal's structure or ground state is in some doubt; see the notes after the results.", "values": {"sites": {"La1": {"Vzz_1e21_V_per_m2": -11.2, "asymmetry": 0.34, "isotope": "139La", "quadrupole_coupling_size_MHz": 56.0, "highest_NQR_line_MHz": 11.9}, "La2": {"Vzz_1e21_V_per_m2": -2.19, "asymmetry": 0.41, "isotope": "139La", "quadrupole_coupling_size_MHz": 10.9, "highest_NQR_line_MHz": 2.3}, "Mn": {"Vzz_1e21_V_per_m2": 12.9, "asymmetry": 0.11, "Vzz_axis": "along a", "isotope": "55Mn", "quadrupole_coupling_size_MHz": 103, "highest_NQR_line_MHz": 30.9}, "N1": {"Vzz_1e21_V_per_m2": -4.04, "asymmetry": 0.23, "isotope": "14N", "quadrupole_coupling_size_MHz": 1.99, "highest_NQR_line_MHz": 1.61}, "N2": {"Vzz_1e21_V_per_m2": -1.89, "asymmetry": 0.57, "isotope": "14N", "quadrupole_coupling_size_MHz": 0.935, "highest_NQR_line_MHz": 0.835}, "N3": {"Vzz_1e21_V_per_m2": -3.83, "asymmetry": 0.38, "isotope": "14N", "quadrupole_coupling_size_MHz": 1.89, "highest_NQR_line_MHz": 1.6}}}, "structure": {"cell": {"a": 3.563, "b": 3.935, "c": 20.834}, "sites": [["La", "2a", 0, 0, 0], ["La", "4i", 0, 0, 0.187], ["Mn", "4i", 0, 0, 0.4044], ["N", "2c", 0.5, 0.5, 0], ["N", "4i", 0, 0, 0.3088], ["N", "4j", 0.5, 0, 0.0966]], "relaxed_in": "r²SCAN", "starting_structure": "a calculated one, made by putting other elements into a structure from the Materials Project or the Crystallography Open Database and relaxing it with the learned potential PET-OMat"}, "ground_state": {"method": "r²SCAN", "program": "dft", "energy_above_hull_meV_per_atom": 36, "magnetic_order": "antiferromagnetic"}, "notes_on_the_results": {"notes": ["By Löwdin's projections, Mn's d orbitals hold 5.33 electrons, and dxy + dx²−y² − (dxz + dyz)/2 − dz² is −0.07, with z along the axis of Vzz. These counts move charge from anions to cations, so they compare only between sites with like neighbours, and to about 0.03 electron. A positive imbalance makes Vzz more positive, but uneven p orbitals, which aren't counted, often outweigh it.", "At La1, La2, N1, N2 and N3, a coarser mesh of k-points may change the gradient by up to a quarter, or by 0.04 × 10²¹ V/m² where it is small.", "The remaining notes are on the crystal's structure and ground state.", "The ground state's bands, in r²SCAN, touch or overlap only slightly, and that functional can close a real gap."]}, "run_times": {"this_property": ["r²SCAN single point with electric field gradients, 2 runs (20 atoms, spin-polarised): 38 s (315 k-points) and 87 s (672 k-points) on 16 vCPUs (AMD EPYC).", "r²SCAN single point (20 atoms, 315 k-points, spin-polarised): 50 s on 16 vCPUs (AMD EPYC).", "Together these used 47 vCPU-minutes."]}}